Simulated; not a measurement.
{"formula": "NiCu2Zn6", "space_group": "P-3m1", "property": "orbital make-up of the electronic states", "method": {"name": "r²SCAN, with Löwdin's projections of the states", "program": "our DFT code", "known_error": "In our tests on 61 crystals, our DFT code and VASP agreed within 0.05 eV on a centre and 1 point on a share nine times in ten, but another choice of orbitals often changes a share by 10 to 60% of itself, and typically moves a centre by 0.1 eV, or by 0.3 for an early metal's d and 0.7 for a metal's p."}, "notes": ["Our DFT code projects the states on free atoms' orbitals, made orthogonal by Löwdin's method, and our own script averages over energy, so counts and shares are approximate.", "A shell's centre is the mean energy of the middle 80% of its filled states, over all its element's atoms, and its marks are the means around their 10% and 90% points. Its count includes its share of the bonds, so a formally empty shell has one too.", "In our tests against measurement (in arXiv:1505.05245 and arXiv:2007.11150), r²SCAN put the d states of Zn and Cd 1.6 to 3.2 eV too high.", "Energies are from the Fermi level, and states are counted down to −12 eV, or −17 for Zn 3d. A shell may have gaps between its marks, so its centre is a mean and needn't be a level. Weight in a distant band can pull a mark far out, and the centre too.", "Densities of states are of both spins, and are converged to about 5%, except beside narrow peaks and in dips. Those at the Fermi level are averaged over about 0.1 eV, so beside a steep edge they take in its tail."], "caution": "Some of these results are doubtful; see the notes after them.", "structure": {"cell": {"a": 4.144, "c": 7.709}, "sites": [["Ni", "1a", 0, 0, 0], ["Cu", "2d", "1/3", "2/3", 0.2178], ["Zn", "2c", 0, 0, 0.3185], ["Zn", "2d", "1/3", "2/3", 0.5526], ["Zn", "2d", "1/3", "2/3", 0.8964]], "relaxed_in": "r²SCAN", "starting_structure": "a calculated one from the Alexandria database"}, "values": {"filled_shells": {"Ni 3d": {"electrons_per_atom": 9.1, "centre_eV": -1.66, "lower_mark_eV": -3.2, "upper_mark_eV": -0.8}, "Cu 3d": {"electrons_per_atom": 9.8, "centre_eV": -3.49, "lower_mark_eV": -4.6, "upper_mark_eV": -2.6}, "Zn 3d": {"electrons_per_atom": 10.0, "centre_eV": -7.85, "lower_mark_eV": -8.6, "upper_mark_eV": -7.3}}, "states_at_the_fermi_level_per_eV_per_atom": 0.22, "mean_states_per_eV_per_atom_in_ranges_from_the_fermi_level": {"−1.5 to 0 eV": 0.53, "−0.3 to 0 eV": 0.26, "0 to 0.3 eV": 0.22, "0 to 1.5 eV": 0.2}, "shares_at_the_fermi_level_percent": {"Ni 3d": 21, "Cu 3d": 6, "Zn 3d": 2, "the rest": 71}, "states_at_the_fermi_level_per_eV_per_atom_of_its_element": {"Ni 3d": 0.43, "Cu 3d": 0.056, "Zn 3d": 0.005}}, "ground_state": {"method": "r²SCAN", "program": "our DFT code", "energy_above_hull_meV_per_atom": 62, "magnetic_order": "none"}, "notes_on_the_results": {"notes": ["Within 1.5 eV of the Fermi level the density of states, per eV and atom and averaged over about 0.1 eV, is highest (1.11) at −1.40 eV. It stays above half of that from −2.48 to −0.93 eV, which reaches beyond those 1.5 eV. Within 1.5 eV of the Fermi level it is lowest (0.17) at +1.10 eV.", "The rest of the states lies in shells that aren't named, such as most elements' outer s, or in no orbital, as between the atoms. At the Fermi level it is so large that the named shells are a poor description. Most metals' empty p shells aren't projected on, so their neighbours' counts and shares take in part of that weight."]}, "run_times": {"this_property": ["Our DFT code, r²SCAN single point with density of states (9 atoms, 500 k-points, 2,916-point k-mesh for the density of states): 25 s on 16 vCPUs (Intel Xeon)."]}}